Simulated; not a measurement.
{"formula": "MgCd2Te3", "space_group": "Cc", "property": "point defect", "of": {"defect": "Cd on Te's site", "site": ["Te", "4a", 0.3784, 0.4189, 0.1291]}, "method": {"name": "r²SCAN+rVV10 supercell at one k-point, searched from several starting structures in PBEsol, corrected for its size, and set against HSE06's band edges", "program": "VASP 6.6.1, with our DFT code for the band edges and the permittivity, and pydefect 0.10.1 for the correction", "known_error": "This sort of defect wasn't checked systematically, but donors' levels deeper than 0.1 eV were 0.4 eV from measured ones on average, and anion vacancies' 0.6 eV; formation energies were 0.5 eV off for Schottky and Frenkel pairs, nearly all in halides, and a like calculation of neutral oxygen vacancies was 0.8 eV off."}, "notes": ["Charges from +2 to −4 were calculated, in a supercell of 48 atoms whose images lie 12.1 Å apart. There, at one mean-value k-point, away from Γ, VASP relaxed 25 defect structures with PBEsol, and then, with r²SCAN+rVV10, the best at each charge that the defect held. A relaxation stops, often at its first step in the second functional, once it is predicted to gain under 4 meV more in the first or 8 meV in the second, and that gain is counted. One that runs out of steps may have up to 50 meV left. The size correction (after Kumagai and Oba) uses a static permittivity of 9.1 to 9.2 by axis. Of two sites it is on the one that is lowest at a charge of −4, by 0.04 eV in PBEsol. Its other charges were started only there, and on another site its levels may differ.", "The remaining notes are on the crystal's structure and ground state.", "The gap in r²SCAN+rVV10 is typically 20 to 30% too narrow, by our tests.", "With spin–orbit coupling a gap in r²SCAN+rVV10 is usually too narrow, so it needn't be nearer the real one than the gap without."], "caution": "Some of these results are doubtful; see the notes after them.", "values": {"host_band_gap_eV": 2.15, "stable_charges": [2, 0], "further_charges_may_be_stable": true, "transition_levels": [{"charges": "+2/0", "above_valence_band_eV": 1.02, "below_conduction_band_eV": 1.13}], "formation_energy_with_fermi_level_at_valence_band_top_eV": {"+2": 0.5, "+1": 1.6, "0": 2.54, "-1": 4.74, "-2": 6.84, "-3": 9.86}, "formation_energy_with_fermi_level_in_mid_gap_eV": 2.54, "growth_for_these_energies": {"favours_the_defect": "most", "chemical_potentials_from_elements_at_0_K_eV": {"Cd": 0.0, "Te": -1.03}, "in_equilibrium_with": ["elemental Cd", "solid CdTe from the Materials Project"]}, "opposite_growth": {"chemical_potentials_from_elements_at_0_K_eV": {"Cd": -0.94, "Te": -0.09}, "in_equilibrium_with": ["solid CdTe from the Materials Project", "solid MgTe from the Materials Project", "solid MgTe₂ from the Materials Project"], "adds_to_formation_energy_eV": 1.89}, "capture_of_a_carrier": {"charge_before": 1, "captures": "hole", "zero_phonon_line_eV": 1.1, "relaxation_energy_eV": 0.55, "mean_phonon_energy_meV": null, "huang_rhys_factor": null, "classical_barrier_to_nonradiative_capture_eV": null, "emission_peak_if_radiative_eV": 0.55, "emission_width_at_300_K_eV": 0.4}}, "structure": {"cell": {"a": 7.946, "b": 13.766, "c": 7.953, "beta": 109.47}, "sites": [["Mg", "4a", 0, 0.0829, 0], ["Cd", "4a", 0.0007, 0.2493, 0.5018], ["Cd", "4a", 0.0013, 0.4166, 0.0012], ["Te", "4a", 0.3715, 0.0836, 0.1244], ["Te", "4a", 0.3776, 0.2522, 0.6251], ["Te", "4a", 0.3784, 0.4189, 0.1291]], "relaxed_in": "r²SCAN+rVV10", "starting_structure": "a calculated one from the Alexandria database"}, "ground_state": {"method": "r²SCAN+rVV10", "program": "our DFT code", "energy_above_hull_meV_per_atom": 2, "magnetic_order": "none"}, "notes_on_the_results": {"notes": ["Aligned by the mean electrostatic potential, HSE06's valence-band top lies 0.24 eV below r²SCAN+rVV10's, and its conduction-band bottom 0.13 eV above r²SCAN+rVV10's, whose gap is 1.78 eV with the supercell's settings. These values leave out spin–orbit coupling, which narrows the ground state's gap by 0.26 eV. Unless it is said below, a deep level stays put while those edges move, so its depth changes by that edge's shift.", "The level (+2/0) takes more than one electron at once, but there the charge +1 lies 0.08 eV higher, so near that a negative U isn't shown. No negative state was found to be stable in the gap (though −2 misses by only 0.01 eV).", "At a charge of 0, it has 2 Mg at 2.90 to 2.98 Å, 1 Cd at 2.93 Å and 3 Te at 3.01 to 3.42 Å, where Te had 2 Mg at 2.78 Å and 2 Cd at 2.83 Å (of which 1 Cd is now 4.42 Å away), and lies 1.9 Å off the site, and one Cd atom has moved 1.5 Å off its site. At a charge of +2, it has 1 Cd at 3.01 Å, 2 Mg at 3.08 to 3.11 Å and 3 Te at 3.37 Å, where Te had 2 Mg at 2.78 Å and 2 Cd at 2.83 Å (of which 1 Cd is now 5.20 Å away), and lies 1.7 Å off the site.", "At a charge of −2 it or the atoms near it can rearrange, but the best such structure that was found misses being stable by 0.01 eV where it comes nearest: it has 2 Mg at 2.70 to 2.88 Å and 2 Cd at 2.82 Å, where Te had 2 Mg at 2.78 Å and 2 Cd at 2.83 Å, and lies 1.2 Å off the site, and one Cd atom has moved 1.8 Å towards the defect's site.", "These energies put the crystal 2 meV per atom above its competing phases of other formulas, which is within the functional's error, so it is taken as level with them, which narrows the chemical potentials' range or fixes them.", "At a charge of +1 the defect can capture a hole from the valence-band top, which frees 1.10 eV. The atoms then rearrange, by 21.4 amu^½ Å in mass-weighted distance, and give 0.55 eV to phonons, so the emission peaks at 0.55 eV. Of that relaxation, 0.12 eV is the correction for the cell's size, mostly for the ions' polarisation beyond it. The motion and its forces are only those within the cell. An atom moves by 1.5 Å or more, so that distance is too long if a like site lies nearer. By the forces that set off that motion, the phonons' mean energy is 15 meV, and so the Huang–Rhys factor is 38. That makes the band 0.21 eV wide at half its height in the cold, and 0.40 eV at 300 K. The two states' parabolas cross 0.14 eV up, which is the classical barrier to capture without light. Any error in HSE06's gap passes into these energies. This capture is at the level (+2/+1), 1.10 eV above the valence-band top and 1.05 eV below the conduction-band bottom. That isn't among the levels above, since the state at a charge of +1 misses being stable by 0.08 eV where it comes nearest. In that state, with one unpaired electron and 49% of the atoms' spin on two Cd, it has 2 Cd at 2.81 to 3.15 Å and 2 Mg at 2.99 to 3.13 Å, where Te had 2 Mg at 2.78 Å and 2 Cd at 2.83 Å. One pair of parabolas doesn't describe so long a move, so the phonons' energy, the Huang–Rhys factor and the barrier can't be trusted. In our tests in GaN, this method's emission peaks were 0.15 to 0.9 eV too low.", "At a charge of −4 at least one starting structure didn't settle, or rearranged the whole cell, and is left out. It didn't settle on every site, so a lower one may have been missed.", "These further numbers aren't settled. At a charge of −1 the search for a trapped hole found one that is bound by 2.12 eV, but only 22% of it lies on its leading atom.", "A separate search, for the crystal's doping limits, found this defect lower, with a formation energy at the valence-band top of 0.33 eV at a charge of +2, 1.26 eV at +1, 4.34 eV at −1 and 6.32 eV at −2, though perhaps on another site. So a stable charge or a level may be missing or wrong here.", "With the Fermi level at the valence-band top, the formation energy is 12.73 eV at a charge of −4. By these runs that charge is never stable, and in a larger cell the defect may not keep it.", "The size correction reaches 1.7 eV, so the energy at a charge of −3 is less sure. Only the nearest neighbours are listed, so longer bonds may be left out."]}, "run_times": {"this_property": ["Our DFT code, r²SCAN single point, 2 runs (12 atoms): 16 s (3×3×3 k-mesh) and 43 s (96 k-points) on 4 vCPUs (Intel Xeon 6975P-C).", "Our DFT code, r²SCAN single point with band energies, 3 runs (12 atoms): from 18 s (3×3×3 k-mesh, bands at 5 k-points) to 40 s (3×3×3 k-mesh, bands at 80 k-points) on 4 vCPUs, summing to 88 s.", "Our DFT code, HSE06 single point (12 atoms, 3×3×3 k-mesh): 2.4 min on 16 vCPUs (AMD EPYC).", "Our DFT code, r²SCAN DFPT Γ-point phonons, permittivity and Born charges with their ground state (12 atoms, 36 k-points, 180-point k-mesh for the density and further k-points of its own for the field's response): 11 s on one H100 GPU.", "pydefect, finite-size charge corrections, 34 runs: 2 to 4 s each on 4 vCPUs, summing to 82 s.", "Its runs, timed or not, include those on the perfect crystal, and any on an element, but not those behind its hull of competing phases."]}}